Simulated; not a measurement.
{"material": "amorphous SiO₂/largely crystalline HfO₂ with an oxide layer of 50% Dy and 50% Ti", "family": "dipole layers between amorphous silica and largely crystalline hafnia", "design": {"dopant": "Dy", "codopant": "Ti", "share": 50}, "added_cations_1e14_per_cm2": {"Dy": 3.63, "Ti": 3.63}, "method": "Learned potentials made this structure. NEP89 quenched the two films, and PET-MAD relaxed them, and then, with every mass set to 25 u, melted the middle of the stack at 5000 K, held it at 3200 K for 4.5 ps, cooled it to 1400 K in 9 ps and then to 100 K, and relaxed it. r²SCAN in our DFT code at 500 eV (PAW, Γ point, dipole correction) then relaxed it for up to 12 steps, towards 0.12 eV/Å. Atoms tagged 0 stayed where the potentials put them, and those tagged 2 moved as one body. The undoped stacks' and crystalline oxides' values were calculated beforehand in our DFT code, with the same PAW files. A threshold shift is the vacuum step of a blank, which is the same stack with a layer of HfO₂, less this stack's. The learned potential is poor for open 4f shells, so it melted Y in place of Dy, and only the DFT relaxation tells the two apart. There Dy is trivalent, with its 4f electrons held in the core, so their levels are left out of the gap.", "check_against_measurements": "This method missed its check: for six elements, differences between mean shifts were 0.32 V off, where 0.25 was allowed and predicting no change gives 0.44. That supports a large change's direction, and not its size. The other quantities are unchecked. Measured with Dy alone, in other stacks: about −0.25 V from a 1 nm cap, of which an unknown share reached the interface (Van Elshocht et al., Journal of Vacuum Science and Technology B 27, 209, 2009). Measured with Ti alone, in other stacks: about +0.25 V for 1 nm of its oxide (Maeng et al., Applied Physics Letters 96, 082905, 2010).", "limits": "There is no silicon channel, gate metal or fixed charge, and the layer was put at the interface by hand. The potentials have no explicit long-range electrostatics. PET-MAD's energies favour large dipoles more than r²SCAN's do, so it probably exaggerates differences between layers. The slab's free faces can set its gap. The melt's height is fixed by an assumed volume for each oxide, which the added thickness mostly repeats.", "note": "This is one small glass. Its step scatters from glass to glass by 0.6 to 1.2 V, depending on the layer, so only the mean of many is a prediction. A state's shares are as our DFT code divides it among the atoms, and another division would give other shares.", "caution": "Some of these results are doubtful; see the notes after them.", "zero_of_the_shifts": "The blank only adds HfO₂ to HfO₂, which should shift nothing, yet its vacuum step lies 0.26 ± 0.05 V from that of the stack with no layer, for an unknown cause. So the zero of these shifts is unsure by about that much, and those from the blank were mostly more negative than the measured ones. This layer's mean shift is negative from the blank and positive from the stack with no layer, so the calculation doesn't show which way it moves a threshold.", "threshold_shift_of_all_cells_V": {"mean": -0.219, "standard_error": 0.068, "cells": 127, "mean_from_the_stack_with_no_layer": 0.053}, "r2SCAN": {"vacuum_step_hafnia_less_silica_eV": -1.209, "slab_gap_eV": 2.929, "highest_filled_state_shares": {"O": 0.96, "Si": 0.0, "Hf": 0.04, "Dy": 0.0, "Ti": 0.0}, "lowest_empty_state_shares": {"O": 0.21, "Si": 0.01, "Hf": 0.02, "Dy": 0.01, "Ti": 0.75}, "threshold_shift_V": 0.461, "largest_force_left_eV_per_angstrom": 0.064, "dopants": {"Dy": {"effective_coordination_number": 5.51, "oxygen_bond_angstrom": 2.259, "share_of_its_oxygens_on_Si": 0.39, "share_of_its_oxygens_on_Hf": 0.52}, "Ti": {"effective_coordination_number": 4.42, "oxygen_bond_angstrom": 1.878, "share_of_its_oxygens_on_Si": 0.5, "share_of_its_oxygens_on_Hf": 0.44}}, "Si_O_Si_bridges": 42, "oxygens_on_one_Si": 12, "O_O_bonds": 0}, "structure_from_the_learned_potentials": {"cell_angstrom": [10.5, 10.5, 29.0], "elements": "O Si Si O Si Si O O O O O O O O Si Si O Si O O Si O Si O O O O O O O O O Si Si Si Si O Si O O O O O O O O O Si Si Si O O Si O Si Si Si O O Si O Si O O O O O O O O Si O O O O Hf O Hf Hf O O Hf O O Hf O O O O O O O O O Hf O O O O Hf Hf O Hf Hf Hf O O Hf O Hf O O Hf Hf Hf O Hf O Hf Hf O Hf O O O O O O O O O O O O Hf O O Hf O O Hf Hf O O O O O O Dy O Dy Ti O O O Ti Ti O O O O Dy O Ti Dy O", "tags": "0011110101001001111010101000011110000011100111111000010001011110000010012121122121112112222211121212122112222122222112121111111221211112222112121111111111111111111111", "positions_angstrom": [[3.792, 8.636, 7.71], [7.759, 6.128, 5.977], [9.66, 1.23, 9.553], [4.122, 6.554, 13.083], [0.079, 8.709, 9.017], [1.208, 8.126, 11.871], [2.529, 9.743, 5.781], [6.286, 2.965, 9.737], [0.84, 8.974, 7.584], [9.609, 7.446, 8.841], [9.82, 1.981, 8.113], [0.315, 0.647, 6.092], [1.042, 8.382, 10.286], [5.934, 2.507, 5.686], [5.158, 8.145, 8.451], [7.846, 1.086, 11.979], [2.451, 5.188, 14.33], [3.197, 1.114, 9.174], [3.053, 2.403, 13.212], [5.305, 6.587, 8.069], [4.837, 9.784, 10.706], [7.894, 6.068, 7.588], [5.592, 4.084, 10.645], [7.062, 10.428, 5.641], [8.25, 1.345, 10.38], [6.581, 5.103, 5.529], [7.075, 1.338, 7.839], [5.059, 8.904, 5.404], [7.426, 7.683, 5.568], [5.09, 8.333, 10.02], [1.489, 6.579, 12.192], [6.007, 0.296, 10.202], [8.069, 5.778, 11.38], [0.003, 4.905, 6.116], [1.467, 10.311, 6.866], [2.9, 5.617, 5.91], [6.392, 8.9, 7.709], [5.436, 4.038, 5.994], [4.829, 3.329, 11.842], [4.404, 4.915, 9.881], [0.191, 1.933, 10.628], [0.161, 3.307, 5.963], [8.515, 2.015, 5.79], [8.769, 5.298, 12.721], [2.433, 8.959, 12.55], [0.893, 0.626, 12.775], [2.91, 2.313, 10.286], [0.118, 1.891, 12.252], [6.093, 1.501, 9.094], [7.073, 1.446, 6.22], [10.377, 5.223, 7.715], [4.625, 1.343, 8.418], [3.629, 8.592, 6.074], [8.842, 5.264, 10.017], [6.535, 8.962, 6.07], [9.963, 1.967, 6.492], [4.356, 5.309, 8.334], [5.206, 9.406, 12.231], [9.2, 5.596, 5.395], [3.238, 3.044, 11.723], [3.408, 10.34, 10.192], [2.755, 5.774, 12.777], [9.871, 10.138, 9.351], [1.372, 5.433, 5.442], [4.016, 4.548, 5.323], [2.956, 5.472, 7.535], [5.168, 4.098, 7.609], [2.117, 0.875, 7.939], [0.558, 3.182, 13.156], [3.246, 7.139, 5.502], [9.157, 5.873, 8.568], [6.554, 1.747, 12.568], [4.231, 7.39, 23.677], [2.782, 10.334, 14.66], [0.734, 10.205, 23.632], [6.15, 5.191, 19.539], [5.446, 1.791, 16.9], [0.733, 3.585, 22.142], [4.234, 8.836, 22.155], [3.967, 9.805, 17.098], [5.985, 5.0, 21.661], [2.376, 5.194, 19.499], [2.875, 1.556, 18.22], [2.756, 2.455, 15.848], [4.232, 3.584, 22.144], [3.962, 3.752, 19.749], [4.02, 8.95, 19.78], [5.985, 10.25, 21.671], [0.732, 4.95, 23.617], [7.731, 10.204, 23.632], [7.735, 4.951, 23.617], [2.483, 4.998, 21.661], [7.683, 3.842, 20.052], [9.056, 1.934, 12.746], [3.944, 3.128, 17.704], [7.73, 2.146, 23.673], [2.584, 4.505, 11.779], [7.73, 7.391, 23.676], [10.166, 6.892, 16.776], [5.982, 6.246, 23.247], [6.085, 10.3, 16.646], [4.231, 2.144, 23.675], [0.733, 8.838, 22.158], [4.265, 7.924, 18.056], [9.429, 10.246, 16.881], [2.484, 2.47, 21.86], [9.483, 7.724, 21.866], [7.733, 8.837, 22.156], [9.482, 10.25, 21.676], [7.368, 2.913, 17.129], [5.982, 7.723, 21.864], [2.482, 10.251, 21.673], [9.482, 6.245, 23.247], [9.481, 1.003, 23.256], [2.482, 6.246, 23.247], [0.81, 3.796, 19.96], [0.446, 7.985, 18.542], [0.733, 2.146, 23.672], [9.503, 4.666, 19.45], [5.982, 0.999, 23.254], [0.003, 8.625, 12.853], [1.515, 6.282, 16.041], [2.594, 4.661, 17.56], [0.324, 0.229, 15.454], [2.254, 7.278, 17.789], [7.904, 0.938, 17.386], [4.43, 6.273, 19.259], [9.482, 2.471, 21.862], [4.237, 10.202, 23.629], [1.737, 7.88, 14.999], [4.234, 4.95, 23.618], [5.861, 4.102, 17.894], [9.06, 3.756, 17.745], [5.159, 4.333, 14.842], [8.007, 7.36, 17.09], [9.483, 4.998, 21.66], [5.981, 2.471, 21.861], [7.731, 3.586, 22.143], [2.483, 7.724, 21.865], [7.527, 2.884, 15.22], [2.32, 0.476, 16.441], [2.482, 1.001, 23.255], [7.787, 6.211, 18.862], [0.733, 7.391, 23.676], [4.407, 6.996, 15.979], [7.969, 10.028, 12.412], [8.07, 9.178, 15.966], [0.453, 6.181, 19.422], [2.481, 10.417, 19.577], [7.209, 6.013, 15.879], [4.049, 8.624, 14.09], [5.574, 6.043, 14.934], [6.33, 7.668, 13.941], [5.579, 10.436, 14.837], [1.025, 9.976, 17.741], [6.932, 8.541, 12.516], [1.09, 9.714, 13.901], [6.222, 8.395, 17.614], [6.606, 5.099, 11.296], [0.922, 8.969, 20.124], [7.756, 7.38, 11.397], [9.156, 3.926, 14.212], [0.488, 4.321, 15.478], [1.848, 3.45, 14.541], [5.305, 2.205, 14.168], [9.131, 8.818, 18.284]]}, "structure_after_r2SCAN": {"cell_angstrom": [10.5, 10.5, 29.0], "elements": "O Si Si O Si Si O O O O O O O O Si Si O Si O O Si O Si O O O O O O O O O Si Si Si Si O Si O O O O O O O O O Si Si Si O O Si O Si Si Si O O Si O Si O O O O O O O O Si O O O O Hf O Hf Hf O O Hf O O Hf O O O O O O O O O Hf O O O O Hf Hf O Hf Hf Hf O O Hf O Hf O O Hf Hf Hf O Hf O Hf Hf O Hf O O O O O O O O O O O O Hf O O Hf O O Hf Hf O O O O O O Dy O Dy Ti O O O Ti Ti O O O O Dy O Ti Dy O", "tags": "0011110101001001111010101000011110000011100111111000010001011110000010012121122121112112222211121212122112222122222112121111111221211112222112121111111111111111111111", "positions_angstrom": [[3.792, 8.636, 7.71], [7.759, 6.128, 5.977], [9.617, 1.212, 9.534], [4.072, 6.418, 13.016], [0.056, 8.708, 8.983], [1.211, 8.07, 11.732], [2.529, 9.743, 5.781], [6.276, 2.948, 9.74], [0.84, 8.974, 7.584], [9.585, 7.445, 8.847], [9.82, 1.981, 8.113], [0.315, 0.647, 6.092], [1.104, 8.386, 10.166], [5.934, 2.507, 5.686], [5.158, 8.145, 8.451], [7.774, 0.997, 11.957], [2.284, 5.16, 14.205], [3.199, 1.084, 9.151], [2.98, 2.282, 13.133], [5.305, 6.587, 8.069], [4.819, 9.758, 10.696], [7.894, 6.068, 7.588], [5.574, 4.053, 10.657], [7.062, 10.428, 5.641], [8.205, 1.294, 10.365], [6.581, 5.103, 5.529], [7.075, 1.338, 7.839], [5.059, 8.904, 5.404], [7.426, 7.683, 5.568], [5.092, 8.307, 10.021], [1.51, 6.519, 11.973], [5.993, 0.254, 10.178], [8.075, 5.707, 11.388], [0.003, 4.905, 6.116], [1.467, 10.311, 6.866], [2.9, 5.617, 5.91], [6.392, 8.9, 7.709], [5.436, 4.038, 5.994], [4.778, 3.282, 11.823], [4.417, 4.922, 9.887], [0.128, 1.932, 10.606], [0.161, 3.307, 5.963], [8.515, 2.015, 5.79], [8.824, 5.235, 12.709], [2.4, 8.886, 12.467], [0.789, 0.516, 12.68], [2.875, 2.274, 10.232], [0.032, 1.806, 12.217], [6.093, 1.484, 9.097], [7.073, 1.446, 6.22], [10.377, 5.223, 7.715], [4.625, 1.343, 8.418], [3.629, 8.592, 6.074], [8.826, 5.234, 10.001], [6.535, 8.962, 6.07], [9.963, 1.967, 6.492], [4.356, 5.309, 8.334], [5.154, 9.373, 12.219], [9.2, 5.596, 5.395], [3.2, 2.955, 11.674], [3.401, 10.312, 10.168], [2.685, 5.684, 12.667], [9.842, 10.126, 9.329], [1.372, 5.433, 5.442], [4.016, 4.548, 5.323], [2.956, 5.472, 7.535], [5.168, 4.098, 7.609], [2.117, 0.875, 7.939], [0.474, 3.092, 13.114], [3.246, 7.139, 5.502], [9.157, 5.873, 8.568], [6.46, 1.627, 12.524], [4.008, 7.16, 23.462], [2.656, 10.248, 14.547], [0.51, 9.975, 23.418], [5.963, 5.027, 19.355], [5.264, 1.634, 16.742], [0.509, 3.355, 21.928], [4.01, 8.606, 21.94], [3.78, 9.641, 16.982], [5.762, 4.77, 21.446], [2.157, 5.011, 19.313], [2.701, 1.395, 18.071], [2.596, 2.312, 15.728], [4.009, 3.354, 21.93], [3.759, 3.568, 19.575], [3.834, 8.746, 19.628], [5.761, 10.02, 21.456], [0.509, 4.72, 23.402], [7.507, 9.974, 23.417], [7.512, 4.721, 23.403], [2.26, 4.769, 21.447], [7.474, 3.632, 19.816], [8.974, 1.856, 12.738], [3.76, 2.978, 17.542], [7.507, 1.916, 23.458], [2.501, 4.387, 11.724], [7.507, 7.161, 23.461], [9.961, 6.757, 16.558], [5.758, 6.016, 23.032], [5.916, 10.144, 16.561], [4.007, 1.914, 23.461], [0.509, 8.608, 21.943], [4.087, 7.742, 17.896], [9.242, 10.088, 16.73], [2.26, 2.24, 21.645], [9.26, 7.494, 21.651], [7.509, 8.608, 21.941], [9.258, 10.02, 21.461], [7.174, 2.754, 17.012], [5.758, 7.493, 21.65], [2.258, 10.021, 21.458], [9.258, 6.015, 23.033], [9.258, 0.773, 23.042], [2.259, 6.016, 23.032], [0.592, 3.596, 19.741], [0.236, 7.817, 18.355], [0.509, 1.917, 23.457], [9.301, 4.478, 19.239], [5.758, 0.769, 23.039], [-0.037, 8.501, 12.677], [1.337, 6.193, 15.879], [2.426, 4.52, 17.388], [0.162, 0.08, 15.312], [2.066, 7.129, 17.627], [7.721, 0.778, 17.243], [4.242, 6.094, 19.082], [9.258, 2.241, 21.647], [4.013, 9.972, 23.414], [1.571, 7.822, 14.876], [4.01, 4.72, 23.403], [5.661, 3.962, 17.712], [8.898, 3.61, 17.498], [4.881, 4.18, 14.794], [7.813, 7.197, 16.898], [9.26, 4.769, 21.445], [5.757, 2.241, 21.646], [7.508, 3.356, 21.928], [2.26, 7.495, 21.65], [7.323, 2.778, 15.105], [2.139, 0.336, 16.316], [2.259, 0.771, 23.04], [7.606, 6.033, 18.673], [0.509, 7.161, 23.462], [4.233, 6.867, 15.83], [7.932, 9.946, 12.391], [7.9, 9.03, 15.804], [0.242, 5.991, 19.206], [2.302, 10.212, 19.379], [7.009, 5.842, 15.702], [3.964, 8.548, 14.018], [5.357, 5.883, 14.773], [6.212, 7.577, 13.868], [5.438, 10.278, 14.759], [0.828, 9.796, 17.578], [6.875, 8.455, 12.488], [0.975, 9.579, 13.802], [6.044, 8.217, 17.47], [6.619, 4.999, 11.37], [0.726, 8.765, 19.931], [7.73, 7.3, 11.389], [9.044, 3.81, 14.195], [0.399, 4.211, 15.389], [1.773, 3.374, 14.445], [5.184, 2.052, 14.124], [8.924, 8.644, 18.112]]}, "notes_on_the_results": {"known_limit": "Where our DFT code holds a lanthanide's 4f shell in the core, it uses pslibrary's PAW files with an added f projector. That projector was set by agreement with VASP, so a repeat in VASP isn't wholly independent. "}, "run_times": ["melt and quench of 2 cells with the learned potential PET-MAD, 64 runs (166 atoms): 2,446 to 5,198 s each on 4 vCPUs (AMD EPYC, Intel Xeon).", "r²SCAN relaxation in our DFT code, 127 runs (166 atoms): 114 to 1,018 s each on 16 vCPUs (AMD EPYC, Intel Xeon).", "HSE06 single point in our DFT code, 4 runs (166 atoms): 541 to 1,932 s each on 16 vCPUs (AMD EPYC, Intel Xeon)."]}